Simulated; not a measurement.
{"formula": "C11H12N2O4S", "space_group": "P-1", "property": "relaxed structure and formation energy", "method": {"name": "r²SCAN+rVV10", "program": "dft", "known_error": "On molecular and organic crystals with hydrogen in our tests, none with a Hubbard U, it put 14 formation energies 0.1 eV per atom below their measured enthalpies, and made volumes 5% too small, on average. Its competing phases and elements may have used any of our builds. Put on one zero, their energies agreed within 0.13 meV per atom in nine of ten, but about one magnetic run in fifty ended in another state."}, "notes": ["The hull is built from a list of measured and predicted phases of these elements, in the same method. Most of those were relaxed by a learned potential and then loosely by DFT, which in a few left the potential's cell as it was.", "The formation energy leaves out zero-point energy, which matters with so much hydrogen.", "The cohesive energy is relative to free atoms, and not to free molecules.", "An organic compound can lie far above the hull and still keep, since its bonds change only over high barriers.", "The groups are judged by their atoms' distances, and leave out bonds to metals.", "A label such as C1 counts that element's sites, in the structure's order.", "The formation energy is relative to graphite, H₂ molecules, O₂ molecules, N₂ molecules and orthorhombic S₈.", "Our list of phases has no other structure of this formula, so none was compared.", "In a crystal of molecules, the gap in r²SCAN+rVV10 was typically 35 to 45% narrower than by G₀W₀ in our tests."], "values": {"formation_energy_eV_per_atom": -0.251, "energy_above_hull_meV_per_atom": 262, "cohesive_energy_eV_per_atom": 4.81, "band_gap_eV": 2.9, "gap_is_direct": false, "least_direct_gap_eV": 2.95, "density_g_per_cm3": 1.64, "volume_Å3_per_atom": 9.04, "magnetic_order": "none", "covalent_groups_of_non_metals_per_formula_unit": {"C11H12N2O4S": 1}, "dimensions_of_bonding": 0, "is_polar": false, "nearest_neighbours_Å": {"C–H": 1.08, "C–N": 1.33, "C–C": 1.38, "C–O": 1.38, "O–S": 1.43}, "neighbours": {"C1 and C2": "2 H at 1.09 to 1.10 Å (107 to 109° apart), 1 N at 1.46 to 1.47 Å and 1 C at 1.51 to 1.52 Å (N–C–C 108 to 110°)", "C3 and C7": "2 H at 1.09 to 1.10 Å (109° apart), 1 O at 1.42 Å and 1 C at 1.51 to 1.52 Å (O–C–C 110 to 112°)", "C4, C6, C9 and C11": "1 H at 1.08 Å and 2 C at 1.38 to 1.40 Å (C–C–C 119 to 121°)", "C5": "2 N at 1.33 and 1.35 Å and 1 C at 1.46 Å", "C8": "3 C (2 at 1.40 and 1 at 1.46 Å)", "C10": "2 C at 1.38 and 1.40 Å and 1 O at 1.38 Å", "H1, H2, H3, H4, H5, H6, H7, H8, H9, H10, H11 and H12": "1 C at 1.08 to 1.10 Å", "O1": "2 C at 1.42 Å (111° apart)", "O2 and O3": "1 S at 1.43 to 1.44 Å", "O4": "1 C at 1.38 Å and 1 S at 1.64 Å (C–O–S 114°)", "N1": "3 C (1 at 1.35, 1 at 1.46 and 1 at 1.47 Å)", "N2": "1 C at 1.33 Å and 1 S at 1.60 Å (C–N–S 119°)", "S": "3 O (1 at 1.43, 1 at 1.44 and 1 at 1.64 Å) and 1 N at 1.60 Å"}, "lowest_mixture_of_other_formulas": [{"formula": "(NH4)2CO3·H2O", "space_group": "Pnma", "share_of_atoms": 0.378, "formation_energy_eV_per_atom": -0.855, "structure_is_from": "OQMD"}, {"formula": "C", "share_of_atoms": 0.344}, {"formula": "H2O", "space_group": "R-3", "share_of_atoms": 0.133, "formation_energy_eV_per_atom": -1.067, "structure_is_from": "the Materials Project"}, {"formula": "(NH4)2S5", "space_group": "P2_1/c", "share_of_atoms": 0.083, "formation_energy_eV_per_atom": -0.3, "structure_is_from": "the Materials Project"}, {"formula": "(NH4)2S", "space_group": "Fm-3m", "share_of_atoms": 0.061, "formation_energy_eV_per_atom": -0.377, "structure_is_from": "OQMD"}], "energy_above_that_mixture_meV_per_atom": 262}, "structure": {"cell": {"a": 8.132, "b": 8.766, "c": 8.872, "alpha": 95.07, "beta": 105.9, "gamma": 113.71}, "sites": [["C", "2i", 0.044, 0.4329, 0.2719], ["C", "2i", 0.075, 0.8243, 0.6273], ["C", "2i", 0.1198, 0.2379, 0.4987], ["C", "2i", 0.1284, 0.1063, 0.8907], ["C", "2i", 0.1716, 0.8401, 0.9202], ["C", "2i", 0.1916, 0.2803, 0.9418], ["C", "2i", 0.2346, 0.4888, 0.4052], ["C", "2i", 0.2315, 0.0236, 0.9681], ["C", "2i", 0.3585, 0.3751, 0.0727], ["C", "2i", 0.3921, 0.1209, 0.1045], ["C", "2i", 0.4591, 0.2951, 0.1558], ["H", "2i", -0.0055, 0.0325, 0.7932], ["H", "2i", 0.0428, 0.5151, 0.6876], ["H", "2i", 0.0672, 0.4781, 0.1654], ["H", "2i", 0.106, 0.1956, 0.6084], ["H", "2i", 0.1541, 0.9627, 0.6607], ["H", "2i", 0.1096, 0.3417, 0.8806], ["H", "2i", 0.1591, 0.7757, 0.5782], ["H", "2i", 0.2094, 0.1909, 0.456], ["H", "2i", 0.3049, 0.6277, 0.4464], ["H", "2i", 0.3277, 0.4497, 0.36], ["H", "2i", 0.4086, 0.5114, 0.1129], ["H", "2i", 0.4135, 0.6328, 0.74], ["O", "2i", 0.2113, 0.4197, 0.5414], ["O", "2i", 0.249, 0.8664, 0.3028], ["O", "2i", 0.4898, 0.7824, 0.2597], ["O", "2i", 0.4918, 0.0431, 0.1918], ["N", "2i", 0.0553, 0.754, 0.7692], ["N", "2i", 0.2261, 0.7536, 0.0219], ["S", "2i", 0.357, 0.8502, 0.2037]], "relaxed_in": "r²SCAN+rVV10", "before_relaxation": {"source": "a measured one from the Crystallography Open Database", "space_group": "P-1", "cell": {"a": 8.441, "b": 8.917, "c": 9.099, "alpha": 95.12, "beta": 107.33, "gamma": 113.57}, "sites": [["C", "2i", 0.0367, 0.427, 0.2677], ["C", "2i", 0.0686, 0.8243, 0.6317], ["C", "2i", 0.1221, 0.2447, 0.4943], ["C", "2i", 0.1321, 0.109, 0.8965], ["C", "2i", 0.1721, 0.844, 0.921], ["C", "2i", 0.197, 0.2802, 0.9492], ["C", "2i", 0.223, 0.4883, 0.4003], ["C", "2i", 0.2328, 0.0265, 0.9697], ["C", "2i", 0.363, 0.3723, 0.0771], ["C", "2i", 0.3923, 0.1214, 0.1032], ["C", "2i", 0.4605, 0.2928, 0.156], ["H", "2i", 0.0204, 0.0479, 0.8114], ["H", "2i", 0.0394, 0.5304, 0.6989], ["H", "2i", 0.054, 0.4675, 0.1755], ["H", "2i", 0.113, 0.2025, 0.5876], ["H", "2i", 0.1237, 0.9463, 0.6605], ["H", "2i", 0.1295, 0.334, 0.8991], ["H", "2i", 0.1474, 0.792, 0.5914], ["H", "2i", 0.1988, 0.2073, 0.4557], ["H", "2i", 0.2823, 0.6104, 0.4309], ["H", "2i", 0.302, 0.4538, 0.3622], ["H", "2i", 0.4087, 0.4883, 0.1097], ["H", "2i", 0.4298, 0.6463, 0.7568], ["O", "2i", 0.2056, 0.4238, 0.5351], ["O", "2i", 0.2571, 0.8774, 0.2948], ["O", "2i", 0.4823, 0.7868, 0.256], ["O", "2i", 0.4897, 0.0418, 0.1874], ["N", "2i", 0.055, 0.7579, 0.7721], ["N", "2i", 0.2249, 0.7594, 0.0207], ["S", "2i", 0.3581, 0.8571, 0.2006]]}}, "measured": ["Measured at an unlisted temperature: a = 8.441 Å, b = 8.917 Å, c = 9.099 Å, α = 95.12°, β = 107.33° and γ = 113.57° (Liu et al., Organic & biomolecular chemistry, 2021; COD 7157988). The relaxed volume is 6.8% smaller. In the measured cell, the relaxed fractional coordinates put every atom but H within 0.14 Å of its measured place, and every H within 0.25 Å. A measured place of H is often rough, above all where it was found with X-rays, which hardly see H and put it too near the atom that it is bonded to."], "notes_on_the_results": {"notes": ["DFT reaches this structure both by itself and after a learned potential has taken the relaxation's first steps. No distortion of lower symmetry was looked for, except any that an order of spins or orbitals brings, so the crystal may be unstable against one.", "Its volume ends 7% smaller than in the measured structure from which it began. The calculation leaves out thermal and zero-point expansion.", "The strongest bonds, judged by their lengths, form separate C₁₁H₁₂O₄N₂S groups, and the shortest contact between those is H–O at 2.16 Å. Between atoms other than H it is C–O at 2.99 Å.", "No moments survive from a start with parallel spins.", "The band gap is indirect, from the zone-boundary point k = (0.5, −0.5, 0) to the zone-boundary point k = (0.5, 0, −0.5). The least direct gap lies at the zone-boundary point k = (0.5, 0, −0.5). Here k is in the reciprocal axes of the conventional cell."]}, "run_times": {"relaxation_and_ground_state": ["The learned potential PET-MAD, first guess at the structure, which DFT may not use (60 atoms): 38 s on 4 vCPUs (AMD EPYC).", "r²SCAN+rVV10 single point, 2 runs (60 atoms, 3×3×3 k-mesh, spin-polarised): 18 to 27 s each on 16 vCPUs (AMD EPYC).", "r²SCAN+rVV10 relaxation, 5 runs (60 atoms): from 13 s (3×3×3 k-mesh, 2 steps) to 39 s (3×3×3 k-mesh, 14 steps) on 16 vCPUs (AMD EPYC), summing to 2.0 min.", "r²SCAN+rVV10 single point with band energies, 3 runs (60 atoms, 3×3×3 k-mesh): from 13 s (bands at 61 k-points) to 24 s (bands at 98 k-points) on 16 vCPUs (AMD EPYC), summing to 55 s.", "Together these used 62 vCPU-minutes."]}}